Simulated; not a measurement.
{"formula": "ScPd5Al", "space_group": "P4/mmm", "property": "plasma frequency and Fermi velocity", "method": {"name": "r²SCAN", "program": "The DFT code and BoltzTraP2 26.3.1", "known_error": "In our tests on 28 metals, its plasma frequencies missed the measured ones by 13% in the median and were mostly too high, most of all in the magnets Fe and FeSn, at 1.7 and 2.6 times the measured."}, "notes": ["BoltzTraP2 interpolated the bands from 180 irreducible k-points. The sums over the Fermi surface are at 300 K, without spin–orbit coupling. The plasma frequency is Drude's, unscreened. All electrons are taken to have one mean free path λ, which isn't calculated. Correlations that make electrons heavier are left out."], "values": {"plasma_frequency_eV": 4.32, "rms_fermi_velocity_1e5_m_per_s": 5.82, "resistivity_times_mean_free_path_1e-16_ohm_m2": 16.4, "lowest_plasma_frequency_eV": 4.27, "highest_plasma_frequency_eV": 4.35, "resistivity_times_mean_free_path_along_best_axis_1e-16_ohm_m2": 15.6, "resistivity_times_mean_free_path_along_worst_axis_1e-16_ohm_m2": 16.9}, "structure": {"cell": {"a": 4.015, "c": 6.909}, "sites": [["Sc", "1a", 0, 0, 0], ["Pd", "1c", 0.5, 0.5, 0], ["Pd", "4i", 0, 0.5, 0.2857], ["Al", "1d", 0.5, 0.5, 0.5]], "relaxed_in": "r²SCAN", "starting_structure": "a calculated one from the Alexandria database"}, "ground_state": {"method": "r²SCAN", "program": "dft", "energy_above_hull_meV_per_atom": 73, "magnetic_order": "none"}, "notes_on_the_results": {"notes": ["The plasma frequency is 4.35 eV in the ab plane and 4.27 along c, with a root mean square of 4.32. On their own k-mesh, these sums have 0.34 states per eV and atom at the Fermi level.", "The resistivity times λ is 16.9 × 10⁻¹⁶ Ω m² in the ab plane and 15.6 along c, with a harmonic mean of 16.4."]}, "run_times": {"this_property": ["r²SCAN single point with band energies, 2 runs (7 atoms, 384 k-points): 8 s (bands at 75 k-points) and 9 s (bands at 180 k-points) on 4 vCPUs (AMD EPYC).", "r²SCAN single point with band energies (7 atoms, 384 k-points, bands at 320 k-points): 9 s on 16 vCPUs (AMD EPYC).", "BoltzTraP2, band interpolation and Boltzmann transport, 2 runs (7 atoms, 5 bands): 10 s (75 irreducible k-points) and 10 s (180 irreducible k-points) on 4 vCPUs (Intel Xeon).", "Together these used 4.9 vCPU-minutes."]}}